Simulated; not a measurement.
{"material": "AlN with Y on 33.3% of the cation sites, as a (0001) film at +2% biaxial strain", "series": ["AlN with 16 X on cation sites, in a cell of 48 formula units, as a film at +2% strain: the element X changes", "AlN with n Y on cation sites, in a cell of 48 formula units, as a film at +2% strain: the number n changes", "AlN with 16 Y on cation sites, in a cell of 48 formula units, as a film: the strain changes"], "method": "Plane-wave PAW DFT in our DFT code, with static nuclei, in a neutral periodic cell of 48 formula units, Al32Y16N48. Structures were searched with the learned potential PET-MAD, which also proposed the steps, and relaxed on r²SCAN+rVV10's forces at the k-point (¼, ¼, ¼). Values in r²SCAN, PBEsol and LDA are each relaxed again in that functional, on its own lattice, and HSE06's are single points on the r²SCAN+rVV10 structures. Energies, gaps and charges are taken on four k-points that include Γ, after a search for lower electronic states, which also tries spin in the main method, and in the others if the gap is narrow. A gap is between the last filled and the first empty level there, a defect's included. The smooth cutoff is centred at 570 eV, or 510 eV in HSE06. The film is a bulk cell with no surfaces, whose plane is held at this strain from the same composition's stress-free wurtzite phase (positive is tensile). Its height is free. The cations are in one fixed quasi-random arrangement. Coordinations are Hoppe's effective ones, with their weighted bond lengths. The layered structure is the wurtzite's own cell, relaxed with each column's mean buckling held at zero, so it needn't be a minimum. Two cells' levels are lined up by the mean electrostatic potential at their N atoms. There is no vibrational, surface or interface energy.", "known_errors": ["The checks against measurements give mean differences, for r²SCAN+rVV10 unless another method is named. Our marks were set beforehand. A value's is in brackets, and changes between compositions or stresses have to be within 50% of their size, with 80% going the right way.", "The lattice constant a, against AlScN and GaScN films: 0.8% off on 13 values (mark 1%); the changes are 31% off; 9 of 9 go the right way. This met our marks.", "The ratio c/a, against AlScN, AlBN, GaScN and ZnMgO films: 0.9% off on 20 values (mark 1.5%); the changes are 33% off; 12 of 12 go the right way. This met our marks.", "The HSE06 gap, against AlScN, AlBN, AlYN and ZnMgO films: 12% off on 13 values (mark 10%); the changes are 39% off; 7 of 8 go the right way. This missed our marks.", "The dopant's share past which rock salt is lower than wurtzite, against where it first appears in films: 33% off on 4 values (mark 25%). This missed our marks. It's 49% against 35 to 40% in AlScN, 37% against 58% in ZnMgO, and 19% against 30% in AlCrN.", "Other dopants weren't checked, nor the effects of vacancies or strain.", "VASP's r²SCAN+rVV10 differs by 1% on 7 energies (of 339 meV per formula unit on average).", "In undoped crystals, on 33 energies (of 350 meV per formula unit on average), the differences from the RPA are 3% for r²SCAN+rVV10, 5% for r²SCAN, 9% for PBEsol, 6% for LDA and 4% for HSE06.", "A doped cell's stress-free phases are searched twice, the second time harder. So a lower form may remain.", "Another quasi-random arrangement of the dopants changed 36 energies between phases by 5% on average, and 27 meV per formula unit at most."], "energy_over_the_wurtzite_phase_meV_per_formula_unit": {"layered hexagonal (held flat)": {"r²SCAN+rVV10": 236.6, "r²SCAN": 240.8, "PBEsol": 197.9, "LDA": 202.6, "HSE06": 230.1, "methods_agree_on_the_sign": "yes"}}, "lowest_of_these": {"r²SCAN+rVV10": "wurtzite", "r²SCAN": "wurtzite", "PBEsol": "wurtzite", "LDA": "wurtzite", "HSE06": "wurtzite"}, "changes": {"from": "AlN with Y on 33.3% of the cation sites, as a (0001) film at 0% biaxial strain", "the layered hexagonal (held flat) phase's energy over the wurtzite phase's, in meV per formula unit": {"r²SCAN+rVV10": -98.0, "r²SCAN": -94.1, "PBEsol": -98.9, "LDA": -103.6, "HSE06": -95.6, "methods_agree_on_the_sign": "yes"}, "the wurtzite phase's gap, in eV": {"r²SCAN+rVV10": -0.17, "r²SCAN": -0.16, "PBEsol": -0.13, "LDA": -0.17, "HSE06": -0.14, "methods_agree_on_the_sign": "yes"}, "the wurtzite phase's last filled and first empty levels, in eV": {"HSE06": [0.05, -0.1]}}, "phases": {"wurtzite": {"search": "PET-MAD relaxed 17 starts, of which 17 kept this phase, and r²SCAN+rVV10 refined 2.", "r²SCAN+rVV10": {"a_A": 3.413, "c_A": 5.059, "c_over_a": 1.482, "mean_u": 0.4031, "least_and_most_buckling_of_a_column_A": [0.16, 0.67], "volume_per_cation_site_A3": 25.51, "by_element": {"Al": {"coordination": 3.9, "bond_A": 1.936, "bader_charge_e": 2.48}, "Y": {"coordination": 4.2, "bond_A": 2.25, "bader_charge_e": 1.97}, "N": {"coordination": 3.4, "bond_A": 1.985, "bader_charge_e": -2.31}}, "mean_stress_in_the_plane_GPa": 5.0}, "r²SCAN": {"a_A": 3.417, "c_A": 5.074}, "PBEsol": {"a_A": 3.417, "c_A": 5.033}, "LDA": {"a_A": 3.391, "c_A": 4.989}, "gap_eV": {"r²SCAN+rVV10": 2.99, "r²SCAN": 3.03, "PBEsol": 2.55, "LDA": 2.51, "HSE06": 3.77}}, "layered hexagonal (held flat)": {"r²SCAN+rVV10": {"a_A": 3.413, "c_A": 4.739, "c_over_a": 1.389, "mean_u": 0.5, "least_and_most_buckling_of_a_column_A": [0.0, 0.0], "volume_per_cation_site_A3": 23.9, "by_element": {"Al": {"coordination": 3.6, "bond_A": 1.903, "bader_charge_e": 2.49}, "Y": {"coordination": 4.4, "bond_A": 2.217, "bader_charge_e": 1.95}, "N": {"coordination": 3.3, "bond_A": 1.953, "bader_charge_e": -2.31}}, "mean_stress_in_the_plane_GPa": -10.1}, "r²SCAN": {"a_A": 3.417, "c_A": 4.768}, "PBEsol": {"a_A": 3.417, "c_A": 4.684}, "LDA": {"a_A": 3.391, "c_A": 4.638}, "gap_eV": {"r²SCAN+rVV10": 1.85, "r²SCAN": 1.93, "PBEsol": 1.36, "LDA": 1.29, "HSE06": 2.52}, "last_filled_and_first_empty_levels'_shifts_from_the_wurtzite_phase_eV": {"HSE06": [0.9, -0.35]}}}, "r²SCAN+rVV10_structure_of_the_wurtzite_phase": {"cell_A": [[10.238, 0.0, 0.0], [0.0, 11.822, 0.0], [0.0, 0.0, 10.118]], "fractional_positions": {"Al": "0.9989 0.0170 0.0001; 0.1662 0.2402 0.0018; 0.9957 0.1563 0.2512; 0.9920 0.0131 0.5058; 0.1413 0.2571 0.5033; 0.9917 0.1728 0.7534; 0.1594 0.4108 0.7532; 0.9879 0.6757 0.2652; 0.1488 0.9294 0.2615; 0.9846 0.4937 0.5164; 0.9900 0.6723 0.7435; 0.1547 0.9243 0.7542; 0.3296 0.1683 0.2696; 0.5107 0.4049 0.2678; 0.5178 0.2466 0.4914; 0.3424 0.4941 0.0106; 0.5055 0.7435 0.9977; 0.5211 0.9195 0.2644; 0.5222 0.7501 0.5103; 0.5125 0.9061 0.7454; 0.8309 0.2437 0.9948; 0.6765 0.1554 0.2667; 0.6807 0.9955 0.5069; 0.8330 0.2477 0.5096; 0.6770 0.1628 0.7420; 0.8278 0.4104 0.7483; 0.6535 0.4950 0.9971; 0.8415 0.9224 0.2658; 0.6827 0.5021 0.5114; 0.8270 0.7500 0.5127; 0.6754 0.6665 0.7510; 0.8441 0.9270 0.7425", "Y": "0.1549 0.4082 0.2295; 0.9902 0.4955 0.9717; 0.1520 0.7593 0.0004; 0.1502 0.7597 0.4909; 0.3378 0.9956 0.0022; 0.5051 0.2564 0.0117; 0.3420 0.9962 0.4829; 0.3259 0.1657 0.7272; 0.5088 0.4144 0.7321; 0.3422 0.6766 0.2383; 0.3277 0.4898 0.4809; 0.3353 0.6717 0.7448; 0.6741 0.0012 0.9929; 0.8295 0.4070 0.2479; 0.8262 0.7625 0.9857; 0.6749 0.6659 0.2454", "N": "0.9951 0.0031 0.1940; 0.1635 0.2193 0.1926; 0.9887 0.1698 0.4428; 0.1280 0.4103 0.4491; 0.0010 0.0135 0.6925; 0.1344 0.2605 0.6914; 0.9988 0.1766 0.9438; 0.1859 0.4034 0.9613; 0.9875 0.5298 0.1904; 0.1460 0.7667 0.2341; 0.9700 0.6524 0.4578; 0.1403 0.9416 0.4434; 0.9949 0.4976 0.7140; 0.1428 0.7643 0.7165; 0.9906 0.6696 0.9244; 0.1463 0.9390 0.9409; 0.3424 0.0016 0.2377; 0.5054 0.2398 0.2380; 0.3245 0.1939 0.4609; 0.5316 0.4094 0.4594; 0.3353 0.9722 0.7101; 0.5240 0.2325 0.6803; 0.3231 0.1737 0.9467; 0.4945 0.4317 0.9479; 0.3533 0.4816 0.2166; 0.5134 0.7777 0.1820; 0.3550 0.6825 0.4691; 0.5365 0.9039 0.4500; 0.3086 0.4879 0.6982; 0.5300 0.7520 0.6944; 0.3427 0.6567 0.9831; 0.5087 0.8901 0.9287; 0.6762 0.0003 0.2185; 0.8327 0.2230 0.1859; 0.6790 0.1593 0.4536; 0.8307 0.4103 0.4705; 0.6750 0.9987 0.6989; 0.8333 0.2484 0.6965; 0.6803 0.1747 0.9275; 0.8023 0.4012 0.9430; 0.6464 0.4832 0.1855; 0.8511 0.7708 0.2082; 0.6740 0.6628 0.4641; 0.8410 0.9175 0.4584; 0.6931 0.5128 0.6961; 0.8321 0.7579 0.7046; 0.6511 0.6514 0.9451; 0.8595 0.9385 0.9264"}}, "run_times": ["one phase's search with PET-MAD, and its r²SCAN+rVV10 relaxations in our DFT code (96 atoms): 172 s on 4 vCPUs (AMD EPYC).", "one phase's search with PET-MAD, and its r²SCAN+rVV10 relaxations in our DFT code (96 atoms): 146 s on 8 vCPUs (AMD EPYC).", "one phase's r²SCAN+rVV10 relaxations in our DFT code as a clamped film, with starts and steps from PET-MAD (96 atoms): 175 s on 8 vCPUs (AMD EPYC).", "one route's r²SCAN+rVV10 relaxations and elastic bands in our DFT code, with starts and steps from PET-MAD (96 atoms): 792 s on 8 vCPUs (AMD EPYC 9755).", "r²SCAN+rVV10 single points in our DFT code, with a search for lower electronic states and Bader charges (96 atoms): 550 s on 8 vCPUs (AMD EPYC 9755).", "the phases, bands and saddle relaxed again in r²SCAN, in our DFT code, with steps from PET-MAD (96 atoms): 548 s on 8 vCPUs (AMD EPYC 9755).", "r²SCAN single points in our DFT code, with a search for lower electronic states (96 atoms): 200 s on 8 vCPUs (AMD EPYC 9755).", "the phases, bands and saddle relaxed again in PBEsol, in our DFT code, with steps from PET-MAD (96 atoms): 499 s on 8 vCPUs (AMD EPYC 9755).", "PBEsol single points in our DFT code, with a search for lower electronic states (96 atoms): 52 s on 8 vCPUs (AMD EPYC 9755).", "the phases, bands and saddle relaxed again in LDA, in our DFT code, with steps from PET-MAD (96 atoms): 499 s on 8 vCPUs (AMD EPYC 9755).", "LDA single points in our DFT code, with a search for lower electronic states (96 atoms): 60 s on 8 vCPUs (AMD EPYC 9755).", "HSE06 single points in our DFT code, with a search for lower electronic states (96 atoms): 25 s on one H100."]}